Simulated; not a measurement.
{"formula": "BaSnF6", "space_group": "Fm-3m", "property": "band gap under pressure", "method": {"name": "r²SCAN, from cells of slightly less and more volume with the shape and atoms relaxed, at 0 K", "program": "dft", "known_error": "In our tests of r²SCAN on nine mostly stiff crystals without moments, the gap's dE/d ln V was on average 1.0 eV from the measured one and its dE/dP 7 meV per GPa, though a soft crystal's error per GPa can be many times that."}, "notes": ["The slopes leave out spin–orbit coupling, which can change them.", "The remaining notes are on the crystal's structure and ground state.", "The gap of a halide in r²SCAN is typically 25 to 35% too narrow, by our tests."], "caution": "The crystal's structure or ground state is in some doubt; see the notes after the results.", "structure": {"cell": {"a": 9.119}, "sites": [["Ba", "4a", 0, 0, 0], ["Sn", "4b", 0.5, 0.5, 0.5], ["F", "24e", 0.2837, 0, 0]], "relaxed_in": "r²SCAN", "starting_structure": "a calculated one from the Alexandria database"}, "values": {"gap_slope_with_pressure_meV_per_GPa": 96.8, "gap_slope_with_log_volume_eV": -4.19, "least_direct_gap_slope_with_log_volume_eV": -4.19, "hydrostatic_bulk_modulus_GPa": 43.3}, "ground_state": {"method": "r²SCAN", "program": "dft", "energy_above_hull_meV_per_atom": 60, "band_gap_eV": 6.82, "band_gap_with_spin_orbit_eV": 6.81, "magnetic_order": "none"}, "notes_on_the_results": {"notes": ["With 2% less and more volume (steps of 0.02 in ln V), and the shape and atoms relaxed, the pressure changes by +0.92 and −0.82 GPa, which is a bulk modulus of 43.3 GPa.", "The r²SCAN gap changes by +85 meV when squeezed and by −82 meV when stretched, so dE/d ln V is −4.19 eV and dE/dP is 96.8 meV per GPa.", "The gap stays direct, so the least direct gap has nearly the same slope.", "The remaining notes are on the crystal's structure and ground state.", "The crystal lies 60 meV per atom above another structure of this formula, one from the Materials Project in space group R-3."]}, "run_times": {"this_property": ["r²SCAN relaxation in a fixed cell, 3 runs (8 atoms, 6×6×6 k-mesh): from 10 s (1 step) to 15 s (3 steps) on 4 vCPUs (Intel Xeon), summing to 39 s.", "r²SCAN single point with band energies, 3 runs (8 atoms, 4×4×4 k-mesh, bands at 22 k-points): 7 to 9 s each on 4 vCPUs (Intel Xeon), summing to 25 s.", "Together these used 4.3 vCPU-minutes."]}}